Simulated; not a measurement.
{"formula": "BaCo2(PO4)2", "space_group": "P-3", "property": "refractive index and optical absorption", "method": {"name": "r²SCAN+U by independent particles, moved to HSE06's gap, without excitons, local fields, phonons or spin–orbit coupling", "program": "dft", "known_error": "We have no test on magnets, and in our tests on 54 other crystals with direct gaps over 1.2 eV, it missed the refractive index measured below the gap by 3% on average."}, "notes": ["In a magnet one shift for all transitions is crude, and those within an ion's own shell, which colour many such crystals, are missing.", "The onsets share the error of HSE06's gap. In our tests on 44 magnetic insulators of 3d metals, HSE06 missed the measured gap, mostly an edge of absorption, by 0.7 eV on average, and was usually too wide.", "The remaining notes are on the crystal's structure and ground state.", "A real form can lie above another if it is made at high pressure or temperature. DFT can also misrank two forms, as r²SCAN puts rutile above anatase, and hcp Co above bcc.", "In our tests on oxides, the gap in r²SCAN with a U missed measured ones by 0.5 eV on average, and was about as often too wide as too narrow.", "r²SCAN+U can choose the wrong magnetic order, or give one to a crystal that really has none."], "caution": "The crystal's structure or ground state is in some doubt; see the notes after the results.", "structure": {"cell": {"a": 5.341, "c": 8.11}, "sites": [["Ba", "1a", 0, 0, 0], ["Co", "2d", "1/3", "2/3", 0.3083], ["P", "2d", "1/3", "2/3", 0.7287], ["O", "2d", "1/3", "2/3", 0.5432], ["O", "6g", 0.0381, 0.4302, 0.7979]], "relaxed_in": "r²SCAN+U (U = 2.3 eV on Co)", "starting_structure": "a calculated one from the Materials Project"}, "values": {"refractive_index_at_long_wavelengths": 1.61, "electronic_permittivity": 2.61, "refractive_index_at_589_nm": 1.63, "refractive_index_at_589_nm_by_polarisation": {"across c": 1.63, "along c": 1.64}, "birefringence_at_long_wavelengths": 0.013, "birefringence_at_589_nm": 0.014, "abbe_number": 55, "onset_of_direct_absorption_at_1_per_μm_eV": 5.17, "onset_above_band_gap_eV": 0.1, "onset_of_direct_absorption_at_10_per_μm_eV": 5.45, "direct_absorption_at_589_nm_per_μm": 0, "efficiency_of_an_ideal_solar_cell_0.5_μm_thick_by_direct_absorption_percent": 0.0}, "ground_state": {"method": "r²SCAN+U", "program": "dft", "energy_above_hull_meV_per_atom": 24, "magnetic_order": "antiferromagnetic"}, "notes_on_the_results": {"notes": ["Every transition is moved up by 1.07 eV, which makes the least direct gap 5.14 eV, as in HSE06. The band gap in HSE06 is 5.08 eV, and without phonons nothing is absorbed between the two.", "The transition across r²SCAN+U's least direct gap, at Γ, is weak: its Kane energy 2|p|²/m is 0.03 eV, as a mean over polarisations (0.04 across c and 0.00 along c). That is summed over the 2 transitions within about 0.03 eV of the lowest. The first transition at that point whose mean Kane energy is 1 eV or more lies 2.04 eV higher.", "Some polarisation reaches 1 per μm at 5.16 eV, and at 5.35 eV all of them do, a spread of 0.18 eV. By axis, it is first reached at 5.16 eV across c and 5.35 eV along c.", "Up to 12 eV, the mean ε₂, smoothed, has 6 peaks, of which the lowest in energy and the most prominent are 0.64 at 5.5 eV, 0.96 at 7.2 eV, 1.7 at 9.3 eV and 2.8 at 11.3 eV.", "The remaining notes are on the crystal's structure and ground state.", "The crystal lies 24 meV per atom above another structure of this formula, a measured one (COD 2007824) in space group R-3."]}, "run_times": {"this_property": ["HSE06 single point (13 atoms, 24 k-points, spin-polarised): 26 s on 16 vCPUs (AMD EPYC).", "r²SCAN+U single point with independent-particle optics, 2 runs (13 atoms, 192 k-points, spin-polarised): 31 s (1 k-point for the optics, 39 empty bands) and 5.0 min (57 empty bands) on 16 vCPUs (AMD EPYC).", "Together these used 95 vCPU-minutes."]}}